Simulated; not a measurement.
{"formula": "BaSrAg4", "space_group": "Immm", "property": "optical response and colour of a metal", "method": {"name": "r²SCAN", "program": "dft", "known_error": "In our tests on 21 metals, its reflectance near 633 nm missed the measured one by 4 percentage points in the median, but by 19 to 28 in copper, TiN and AuAl₂, and in an earlier test by 38 in VN."}, "notes": ["The spectrum is that of independent particles, without local fields or spin–orbit coupling. The free electrons' damping isn't calculated, but taken as 0.1 eV. The transitions between bands are smeared by 0.1 eV, and their lifetimes, which would smooth peaks and dips, are left out.", "A reflectance is a flat surface's at normal incidence, and the colour is that of its mirror reflection in daylight. They and ε are means over polarisations. The film is free-standing and has that mean ε, and the sunlight is AM1.5G. The sphere is far smaller than the wavelength, and a value for a range is a mean over photon energy.", "r²SCAN puts the filled d bands of Ag too high, so any transitions from them begin too low, in a true metal by some tenths of an eV.", "The lowest plasmon is taken as the first energy at which ε₁ rises through zero with an ε₂ under 2, or under 5 if that zero is sharp. The strongest peak of energy loss can lie far higher."], "values": {"unscreened_plasma_energy_of_free_electrons_eV": 4.24, "least_unscreened_plasma_energy_over_polarisations_eV": 3.51, "polarisation_of_plasmon_and_onset": "along a", "lowest_plasmon_eV": 7.88, "interband_onset_eV": null, "reflectance_percent": {"450 nm": 55, "550 nm": 62, "633 nm": 60, "650 nm": 60}, "permittivity_at_633_nm": {"ε1": -8.1, "ε2": 13}, "interband_ε2": {"0.5 eV": 47, "0.75 eV": 22, "1 eV": 15, "1.25 eV": 16, "1.5 eV": 20, "2 eV": 12, "3 eV": 5.6, "5 eV": 3.4}, "plasmonic_quality_−ε1/ε2_at_633_nm": 0.63, "colour_CIELAB": {"L*": 83, "a*": -3, "b*": 6, "C*": 7}, "sunlight_absorbed_by_an_opaque_piece_percent": 39, "daylight_through_a_10_nm_film_percent": 40, "width_of_hyperbolic_range_eV": 0.0, "absorption_of_a_small_sphere_in_water_um2_per_um3": {"400 to 700 nm": 33, "700 to 1350 nm": 8.0}, "mean_interband_ε2_from_800_to_2500_nm": 22}, "structure": {"cell": {"a": 4.787, "b": 8.347, "c": 8.477}, "sites": [["Ba", "2a", 0, 0, 0], ["Sr", "2c", 0.5, 0.5, 0], ["Ag", "8l", 0, 0.3338, 0.2432]], "relaxed_in": "r²SCAN", "starting_structure": "a calculated one from the Alexandria database"}, "ground_state": {"method": "r²SCAN", "program": "dft", "energy_above_hull_meV_per_atom": 11, "magnetic_order": "none"}, "notes_on_the_results": {"notes": ["The free electrons' plasma energy is 4.24 eV (4.7 along a, 4.5 along b and 3.5 along c). The plasmon is given for light polarised along a, where the crystal conducts best. That polarisation's ε₁ first rises through zero at 4.15 eV, but with an ε₂ of 2.0 that is too damped to count as a plasmon. With such a loss a zero counts only if its width is under a fifth of its energy, and this one's width is 1.10 eV. The lowest zero that is sharp, or has little loss, is the plasmon at 7.88 eV. By axis, the lowest plasmons are: 7.88 eV (a zero at 4.15 eV is too damped) along a, 7.92 eV (a zero at 4.13 eV is too damped) along b and none under 8 eV (a zero at 1.37 eV is too damped) along c.", "Up to 8 eV, the mean ε₂ of the transitions between bands has local peaks of 20 at 1.5 eV and 3.6 at 5.3 eV. For light polarised along a, the ε₂ of the transitions between bands is already over 1 at 0.3 eV, the lowest energy that is looked at, so no onset is given. A clear window, in which it stays under 1 just above the plasmon, is looked for only where the plasmon lies under 5 eV.", "At 633 nm, by axis, ε is −12 + 14i along a, −11 + 14i along b and −0.39 + 10i along c. Depending on the polarisation, it reflects 70% along a, 68% along b and 44% along c, a contrast of 26 points.", "Between 0.5 and 5 eV, a small sphere of it in water absorbs with its most prominent peak at 3.52 eV, where its cross-section for each volume is 102 μm² per μm³ and ε is −2.4 + 2.5i for the polarisation that absorbs most. The sphere's plasmon needs ε₁ near −3.5 and a small ε₂.", "From 5.21 eV to 6.37 eV, ε₁ is negative for one polarisation and positive for another, and that is the widest of several such stretches. But to count as hyperbolic it has to be larger in size than ε₂ in both, and no such range is 0.05 eV wide. Within that stretch it comes nearest at 5.44 eV, where ε is −0.19 + 3.0i along a, −0.56 + 3.3i along b and 1.2 + 4.3i along c."]}, "run_times": {"this_property": ["r²SCAN single point with independent-particle optics (6 atoms, 360 k-points, 107 bands, k·p interpolation between the k-points): 73 s on 4 vCPUs (AMD EPYC)."]}}